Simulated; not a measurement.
{"formula": "Ba3Al2Ge2", "space_group": "Immm", "property": "surface energy and work function", "of": {"face": "(0 1 1)", "termination": "half a plane of Ba, with Ba at 0.92 Å and Ge at 1.83 Å beneath it as cut"}, "method": {"name": "r²SCAN on a slab", "program": "dft", "known_error": "In our r²SCAN tests, work functions were 0.2 eV too low on average and up to 0.7 (37 faces of 16 crystals), and five elements' mean surface energies within 21% of measurement; compounds' are untested."}, "notes": ["The surface stress is rough: in our test on one face of a metal, it went from 0.8 to 1.9 N/m with the mesh and the thickness.", "The cut leaves half of one plane on each side, and a face that ends in a whole plane can have very different values.", "The slab is bare and stoichiometric. A learned potential (PET-OMat) chose its cut and starting positions, from which r²SCAN relaxed it. A reconstruction may have been missed, and no other thickness was tried."], "structure": {"cell": {"a": 4.348, "b": 5.165, "c": 20.018}, "sites": [["Ba", "2a", 0, 0, 0], ["Ba", "4j", 0.5, 0, 0.1839], ["Al", "4i", 0, 0, 0.4353], ["Ge", "4j", 0.5, 0, 0.3651]], "relaxed_in": "r²SCAN", "starting_structure": "a calculated one from the Materials Project", "slab": {"atoms": 42, "thickness_A": 15.0, "surface_cell": {"a": 8.7, "b": 10.56, "gamma": 78.1}}}, "values": {"surface_energy_J_per_m2": 0.77, "work_function_eV": 2.09, "tensile_surface_stress_averaged_over_directions_N_per_m": 0.7, "outer_atoms_move_out_from_slab_middle_A": {"Ba": -0.2}}, "ground_state": {"method": "r²SCAN", "program": "dft", "energy_above_hull_meV_per_atom": 0, "magnetic_order": "none"}, "notes_on_the_results": {"notes": ["The cut breaks 13.3 Ba–Al (3.52 to 3.62 Å), 13.3 Ba–Ge (3.52 to 3.74 Å) and 11.1 Ba–Ba (4.28 to 4.35 Å) bonds per nm², for the two new faces together.", "Another cut of this face gives 0.78 J/m², as the mean of its two sides."]}, "run_times": {"this_property": ["The learned potential PET-OMat, first guess at the structure, which DFT may not use (7 atoms): 8 s on 4 vCPUs (AMD EPYC).", "The learned potential PET-OMat, screening and relaxations of candidate slabs, 3 runs (at most 112 atoms): from 39 s (1 face) to 2.5 min (13 faces) on 16 vCPUs (AMD EPYC), summing to 3.9 min.", "r²SCAN relaxation in a fixed cell, 4 runs (cell with vacuum): from 18 s (14 atoms, 63 k-points, 4 steps) to 87 s (21 atoms, 36 k-points, 5 steps) on 16 vCPUs (AMD EPYC), summing to 3.9 min.", "r²SCAN single point, 8 runs: from 19 s (14 atoms, 143 k-points, cell with vacuum) to 94 s (21 atoms, 78 k-points, cell with vacuum) on 16 vCPUs (AMD EPYC), summing to 6.1 min.", "Together these used 3.7 vCPU-hours.", "These runs were for 4 cuts of its faces together."]}}